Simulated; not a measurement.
{"formula": "Ba2ZnIn3", "space_group": "Cm", "property": "relaxed structure and formation energy", "method": {"name": "r²SCAN", "program": "dft", "known_error": "On alloys and other crystals with few anions or none in our tests, it missed measured formation enthalpies by 0.05 eV per atom and volumes by 1.5% on average. Its competing phases and elements may have used one too. Put on one zero, their energies agreed within 0.13 meV per atom in nine of ten, but about one magnetic run in fifty ended in another state."}, "notes": ["A learned potential took the relaxation's first steps, and DFT finished it. No distortion of lower symmetry was looked for, except any that an order of spins or orbitals brings, so the crystal may be unstable against one.", "The hull is built from a list of measured and predicted phases of these elements, in the same method. Most of those were relaxed by a learned potential and then loosely by DFT, which in a few left the potential's cell as it was.", "The states at the Fermi level are averaged over about 0.1 eV.", "A label such as Ba1 counts that element's sites, in the structure's order.", "The formation energy is relative to bcc Ba, hcp Zn and tetragonal In.", "Our list of phases has no other structure of this formula, so none was compared."], "structure": {"cell": {"a": 12.029, "b": 5.131, "c": 8.532, "beta": 135.03}, "sites": [["Ba", "2a", 0, 0, 0], ["Ba", "2a", 0.1038, 0, 0.6036], ["Zn", "2a", 0.3846, 0, 0.5588], ["In", "2a", 0.3907, 0, 0.2138], ["In", "2a", 0.7012, 0, 0.01], ["In", "2a", 0.7219, 0, 0.4019]], "relaxed_in": "r²SCAN", "before_relaxation": {"source": "a calculated one from the Alexandria database", "space_group": "Cm", "cell": {"a": 12.122, "b": 5.172, "c": 8.552, "beta": 134.69}, "sites": [["Ba", "2a", 0, 0, 0], ["Ba", "2a", 0.1014, 0, 0.6011], ["Zn", "2a", 0.3825, 0, 0.5593], ["In", "2a", 0.3888, 0, 0.2107], ["In", "2a", 0.6997, 0, 0.0056], ["In", "2a", 0.7208, 0, 0.4024]]}}, "values": {"formation_energy_eV_per_atom": -0.545, "energy_above_hull_meV_per_atom": 16, "cohesive_energy_eV_per_atom": 2.67, "band_gap_eV": 0.0, "states_at_fermi_level_per_eV_per_atom": 0.43, "unenhanced_sommerfeld_coefficient_mJ_per_K2_per_mol_of_atoms": 1.01, "density_g_per_cm3": 6.11, "volume_Å3_per_atom": 31.01, "magnetic_order": "none", "dimensions_of_bonding": 3, "is_polar": true, "nearest_neighbours_Å": {"Zn–In": 2.91, "Ba–In": 3.49}, "neighbours": {"Ba1": "9 In at 3.49 to 3.88 Å, 3 Zn (1 at 3.60 and 2 at 3.91 Å) and 4 Ba (2 at 4.23 and 2 at 4.36 Å)", "Ba2": "9 In at 3.49 to 3.88 Å, 3 Zn (2 at 3.50 and 1 at 3.66 Å) and 4 Ba (2 at 4.23 and 2 at 4.36 Å)", "Zn": "4 In (2 at 2.91, 1 at 2.93 and 1 at 3.00 Å) and 6 Ba at 3.50 to 3.91 Å", "In1": "1 Zn at 3.00 Å, 3 In (2 at 3.03 and 1 at 3.07 Å) and 6 Ba at 3.49 to 3.88 Å", "In2": "1 Zn at 2.93 Å, 3 In (2 at 3.03 and 1 at 3.17 Å) and 6 Ba at 3.49 to 3.79 Å", "In3": "2 Zn at 2.91 Å, 2 In at 3.07 and 3.17 Å and 6 Ba at 3.54 to 3.88 Å"}, "lowest_mixture_of_other_formulas": [{"formula": "BaIn2", "space_group": "Imma", "share_of_atoms": 0.6, "formation_energy_eV_per_atom": -0.655, "structure_is_from": "the Materials Project"}, {"formula": "BaIn", "space_group": "Cmcm", "share_of_atoms": 0.2, "formation_energy_eV_per_atom": -0.579, "structure_is_from": "the Materials Project"}, {"formula": "BaZn5", "space_group": "Cmcm", "share_of_atoms": 0.2, "formation_energy_eV_per_atom": -0.26, "structure_is_from": "the Materials Project"}], "energy_above_that_mixture_meV_per_atom": 16}, "notes_on_the_results": {"notes": ["The relaxed crystal is itself among the listed phases, one from Alexandria.", "No moments survive from a start with parallel spins."]}, "run_times": {"relaxation_and_ground_state": ["The learned potential PET-MAD, first guess at the structure, which DFT may not use (6 atoms): 20 s on 4 vCPUs (AMD EPYC).", "r²SCAN single point, 4 runs (6 atoms): from 14 s (160 k-points, light settings) to 50 s (500 k-points) on 4 vCPUs (AMD EPYC), summing to 1.8 min.", "r²SCAN relaxation (6 atoms, 245 k-points, 6 steps): 24 s on 16 vCPUs (AMD EPYC).", "r²SCAN single point with band energies (6 atoms, 256 k-points, bands at 362 k-points): 15 s on 16 vCPUs (AMD EPYC).", "Together these used 19 vCPU-minutes."]}}